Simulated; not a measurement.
{"formula": "Rb4TlY3O8", "space_group": "R-3m", "property": "band gap", "method": {"name": "HSE06, without phonons or spin–orbit coupling, but for the values that name the coupling", "program": "dft", "known_error": "In our tests on 150 semiconductors to which it gave 1 to 4 eV, HSE06 missed the measured gap by 0.3 eV on average, and was up to about 1 eV too narrow in ionic ones."}, "notes": ["Whether the gap is direct is left open, since the calculated cell is nearly 4 copies of a smaller one, whose bands it folds together.", "The change that spin–orbit coupling makes to the gap is from HSE06 made self-consistent with it."], "structure": {"cell": {"a": 6.954, "c": 19.529}, "sites": [["Rb", "3a", 0, 0, 0], ["Rb", "9e", 0.5, 0, 0], ["Tl", "3b", 0, 0, 0.5], ["Y", "9d", 0.5, 0, 0.5], ["O", "6c", 0, 0, 0.2247], ["O", "18h", 0.1634, 0.8366, 0.1062]], "relaxed_in": "r²SCAN", "starting_structure": "a calculated one from the Alexandria database"}, "values": {"band_gap_eV": 2.89, "gap_type": null, "least_direct_gap_eV": null, "band_gap_with_spin_orbit_eV": 2.89}, "ground_state": {"method": "r²SCAN", "program": "dft", "energy_above_hull_meV_per_atom": 18, "band_gap_eV": 2.06, "band_gap_with_spin_orbit_eV": 2.06, "magnetic_order": "none"}, "run_times": {"this_property": ["HSE06 single point with band energies, 2 runs (16 atoms): 20 s (16 k-points, bands at 1 k-point) and 36 s (50 k-points, bands at 2 k-points) on 16 vCPUs (Intel Xeon).", "HSE06+SOC single point with band energies (16 atoms, 16 k-points, bands at 1 k-point): 86 s on 16 vCPUs (Intel Xeon).", "Together these used 38 vCPU-minutes."]}}